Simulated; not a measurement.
{"formula": "Zr3Co2NiAl3", "space_group": "P-62m", "property": "altermagnetism and spin splitting", "method": {"name": "r²SCAN", "program": "dft", "known_error": "Its classing of a given order agreed with a second analysis for all 137 antiferromagnets in our tests, and r²SCAN overstated the largest splitting by 40% in the one metal that we set against photoemission (Yang et al., arXiv:2405.12575)."}, "notes": ["The remaining notes are on the crystal's structure and ground state.", "r²SCAN can give a metal moments that are too large, or that the real one lacks, and can choose the wrong order."], "caution": "Some of these results are doubtful; see the notes after them.", "structure": {"cell": {"a": 6.966, "c": 3.37}, "sites": [["Zr", "3f", 0.411, 0, 0], ["Co", "2d", "1/3", "2/3", 0.5], ["Ni", "1a", 0, 0, 0], ["Al", "3g", 0.7504, 0, 0.5]], "relaxed_in": "r²SCAN", "starting_structure": "a calculated one from the Open Quantum Materials Database"}, "values": {"is_altermagnet": true, "largest_spin_moment_within_a_sphere_μB": 1.04, "wave_type": "i", "mean_splitting_in_the_top_1_eV_of_filled_states_eV": 0.012, "mean_splitting_in_the_bottom_1_eV_of_empty_states_eV": 0.009, "largest_splitting_in_those_filled_states_eV": 0.092, "largest_spin_polarisation_of_a_current_percent": 0, "is_clearly_below_other_sorts_of_order": null, "best_other_order_less_best_altermagnet_meV_per_magnetic_atom": 14}, "ground_state": {"method": "r²SCAN", "program": "dft", "energy_above_hull_meV_per_atom": 0, "magnetic_order": "antiferromagnetic"}, "notes_on_the_results": {"notes": ["Those differ slightly, which adds to the error of any difference between the runs, and can by itself fail a check.", "In the calculated order, spins are parallel out to 3.37 Å, and opposed in all of the Co–Co pairs at 4.02 Å and in all at 5.25 Å. The real crystal's pattern can be another.", "It is an altermagnet, of i-wave type. No translation or inversion takes one spin's atoms to the other's, but a twofold rotation does. So the two spins' bands are split, with a sign that changes across six surfaces through Γ. Of the orders that were searched, the best that isn't an altermagnet lies 14 meV per Co higher. That compares the best order of each sort on the structure and k-points of the search's rougher runs, and so leaves out what each gains by relaxing. An order that alternates from cell to cell is no altermagnet. For each of the 3 distinct ways to double the cell, the one that is most like this order was also run, with no atom moved from this order's own relaxed structure. The lowest of those, which alternates across the (100) planes, lies 14 meV per Co higher. The energy that is given for the best other order counts the lowest of the doubled cells too.", "The splittings leave out spin–orbit coupling, and are between each band and the same band of the other spin at its k-point. A mean splitting is over a mesh of 1,009 k-points that is skewed to keep off the planes where symmetry allows no splitting. The largest splitting found in the top 1 eV of the filled states is 0.092 eV, between −0.59 and −0.50 eV from the Fermi level, at a point near k = (0.3, 0.1, 0.32). Bands are paired in order of energy, which understates a splitting where they cross. By its symmetry, a current is unpolarised in every direction. Here k is in the reciprocal axes of the conventional cell."]}, "run_times": {"this_property": ["r²SCAN single point with band energies (9 atoms, 735 k-points, bands at 504 k-points, spin-polarised): 38 s on 16 vCPUs (AMD EPYC).", "r²SCAN single point (9 atoms, 432 k-points, spin-polarised): 28 s on 4 vCPUs (AMD EPYC).", "r²SCAN single point (18 atoms, 216 k-points, spin-polarised): 43 s on 16 vCPUs (AMD EPYC).", "r²SCAN single point, 4 runs (18 atoms, spin-polarised): from 45 s (6×6×6 k-mesh) to 79 s (216 k-points) on 16 vCPUs (AMD EPYC), summing to 4.0 min.", "Together these used 87 vCPU-minutes."]}}